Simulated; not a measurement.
{"formula": "In4Sb2S9", "space_group": "P-3c1", "property": "Seebeck coefficient against doping and temperature", "of": {"carriers": "holes"}, "method": {"name": "Boltzmann equation at a constant relaxation time, on HSE06's bands with spin–orbit coupling, as our own script fitted them to its levels and r²SCAN's", "program": "The DFT code and BoltzTraP2 26.3.1", "known_error": "In our only tests with gaps over 1 eV in r²SCAN, on three oxides and TiCoSb, whose gaps reach 2.2 eV, it fell short of all 14 measured coefficients, typically by a third. Our checks add no k-points between the lines that a note describes, so a value can occasionally be off by several times what they show, above all where many bands cross near an edge, as in a supercell."}, "notes": ["Each mass is that of one parabolic band with as many holes and the same conductivity or Seebeck coefficient.", "The values without an axis are for grains of all orientations side by side.", "While one sign of carrier conducts, the coefficient depends on how the relaxation time changes with energy, and not on its length. The second set of values has scattering in proportion to the density of states, which in doped crystals missed measurements by more, nearly always falling short, and sometimes had the wrong sign.", "The highest power factor is sought among the dopings of 10¹⁷ to 10²¹ per cm³ that give the coefficient the carriers' own sign, and leave the Fermi level within 0.5 eV of the gap.", "Doping only moves the Fermi level in the static crystal's bands, which is crude at 10²¹ per cm³. Phonon drag and polarons are left out, and whether the crystal can be so doped or so heated isn't calculated."], "caution": "The crystal's structure or ground state is in some doubt; see the notes after the results.", "values": {"net_doping_per_cm3": [1e+18, 1e+19, 1e+20, 1e+21], "seebeck_coefficient_microvolt_per_K": {"300 K": [660, 462, 264, 67], "600 K": [704, 505, 306, 100], "900 K": [717, 527, 328, 123]}, "seebeck_coefficient_with_scattering_by_density_of_states_microvolt_per_K": {"300 K": [650, 452, 257, null], "600 K": [701, 502, 303, 96], "900 K": [696, 522, 323, 117]}, "seebeck_coefficient_by_axis_microvolt_per_K": {"a": {"300 K": [664, 465, 267, 67], "600 K": [707, 508, 309, 104], "900 K": [718, 536, 338, 139]}, "c": {"300 K": [658, 460, 262, null], "600 K": [702, 504, 304, 97], "900 K": [716, 522, 323, 114]}}, "conductivity_over_relaxation_time_1e18_per_ohm_m_s": {"300 K": [0.025, 0.25, 2.5, 22], "600 K": [0.022, 0.22, 2.2, 19], "900 K": [0.019, 0.18, 1.8, 16]}, "conductivity_over_relaxation_time_by_axis_1e18_per_ohm_m_s": {"a": {"300 K": [0.012, 0.12, 1.2, 11], "600 K": [0.011, 0.11, 1.1, 9.5], "900 K": [0.0096, 0.095, 0.93, 8.2]}, "c": {"300 K": [0.051, 0.51, 5.0, 45], "600 K": [0.044, 0.44, 4.3, 37], "900 K": [0.036, 0.36, 3.6, 30]}}, "undoped_seebeck_coefficient_microvolt_per_K": {"900 K": -293}, "undoped_seebeck_coefficient_with_scattering_by_density_of_states_microvolt_per_K": {"900 K": -589}, "undoped_seebeck_coefficient_by_axis_microvolt_per_K": {"a": {"900 K": -552}, "c": {"900 K": null}}, "undoped_conductivity_over_relaxation_time_1e18_per_ohm_m_s": {"900 K": 0.0026}, "undoped_conductivity_over_relaxation_time_by_axis_1e18_per_ohm_m_s": {"a": {"900 K": 0.0021}, "c": {"900 K": 0.0034}}, "undoped_carriers_of_each_sign_per_cm3": {"900 K": 4.8e+16}, "fermi_level_below_the_valence_band_top_eV": {"300 K": [-0.14, -0.08, -0.02, 0.09], "600 K": [-0.33, -0.21, -0.09, 0.07], "900 K": [-0.53, -0.35, -0.17, 0.05]}, "conductivity_mass_in_electron_masses": {"300 K": [1.1, 1.1, 1.1, 1.3], "600 K": [1.3, 1.3, 1.3, 1.5], "900 K": [1.5, 1.5, 1.6, 1.8]}, "seebeck_mass_in_electron_masses": {"300 K": [3.6, 3.6, 3.5, 2.3], "600 K": [2.5, 2.5, 2.5, 1.8], "900 K": [2.0, 2.0, 2.0, 1.6]}, "highest_power_factor_over_relaxation_time_1e10_W_per_m_K2_s": {"300 K": 21, "600 K": 28, "900 K": 30}, "doping_at_that_power_factor_per_cm3": {"300 K": 3e+20, "600 K": 4e+20, "900 K": 5e+20}, "seebeck_coefficient_at_that_power_factor_microvolt_per_K": {"300 K": 175, "600 K": 191, "900 K": 193}, "gap_of_these_bands_eV": 1.43}, "structure": {"cell": {"a": 6.696, "c": 18.136}, "sites": [["In", "4d", "1/3", "2/3", 0.0211], ["In", "4d", "1/3", "2/3", 0.3164], ["Sb", "4c", 0, 0, 0.1485], ["S", "6f", 0.3167, 0, 0.25], ["S", "12g", 0.035, 0.3739, 0.919]], "relaxed_in": "r²SCAN", "starting_structure": "a calculated one from the Alexandria database"}, "ground_state": {"method": "r²SCAN", "program": "dft", "energy_above_hull_meV_per_atom": 82, "magnetic_order": "none"}, "notes_on_the_results": {"notes": ["The bands are r²SCAN's, corrected by a fit to HSE06's own levels at 45 k-points. Near the edges the fit misses a point that is left out of it by about 11 meV, on average.", "The bands have a gap of 1.43 eV, against a gap of 1.11 eV in r²SCAN with spin–orbit coupling.", "The sums count the calculated bands' states within 1.2 eV of the band edges, with BoltzTraP2's limit on the Fermi function's argument (fd._FD_XMAX) set to 60. For the second set, our script finds the mean squared velocity at each energy in bins of 0.005 meV, on up to eight randomly shifted k-meshes.", "BoltzTraP2 interpolated the bands from 837 k-points that symmetry leaves distinct, and misses further points near the edges by about 2 meV. The crystal's lattice planes lie up to 18.1 Å apart, so each k-point near a band edge was put on a line of 16 across the zone, at right angles to those planes. As a check, the sums were repeated with lines of half as many, and with a Fourier series that is smoother from one line to the next, each time with other random shifts. That changes the given tables of Seebeck coefficients and conductivities by 5% or less, with a coefficient's size taken as at least 86 μV/K and at most 500. Any that it changes by over 5%, or doesn't give, is null, as is an axis's coefficient wherever its conductivity is. So is any mass or power factor that rests on one, or itself changes by over 10%, or whose best doping isn't settled.", "At 900 K and light doping, the undoped crystal's own electrons and holes shrink the second set's values. Those values then hang on the gap.", "The undoped values hang on the gap, and the coefficient above all on the assumption that electrons and holes have the same relaxation time. At 900 K they hold only for a perfect crystal, since a real one's defects can outnumber so few carriers. At 300 and 600 K so few carriers cross the gap that they aren't given.", "The remaining notes are on the crystal's structure and ground state.", "Without spin–orbit coupling, a narrow gap in r²SCAN of a compound of Sb, Te, Hg or Tl can be too wide as well as too narrow."]}, "run_times": {"this_property": ["r²SCAN+SOC single point with band energies, 10 runs (30 atoms, 36 k-points): from 18 s (bands at 3 k-points) to 2.7 min (bands at 47 k-points) on 16 vCPUs (Intel Xeon), summing to 16 min.", "Gaussian-process model of a hybrid's correction to the bands, 4 runs: 1 to 3 s each on 4 vCPUs (AMD EPYC), summing to 9 s.", "HSE06+SOC single point with band energies, 7 runs (30 atoms, 9 k-points, bands at 6 k-points, light settings): 6.0 to 11 min each on 32 vCPUs (Intel Xeon), summing to 59 min.", "r²SCAN+SOC single point with band energies, 10 runs (30 atoms, 36 k-points): from 87 s to 5.9 min (both of those: bands at 54 k-points) on 16 vCPUs (Intel Xeon), summing to 26 min.", "BoltzTraP2, band interpolation and Boltzmann transport, 3 runs (30 atoms, 13 bands): from 11 s (425 irreducible k-points) to 20 s (837 irreducible k-points) on 4 vCPUs (AMD EPYC), summing to 45 s.", "Together these used 43 vCPU-hours."]}}